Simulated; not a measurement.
{"formula": "CoP2", "space_group": "P2_1/c", "property": "relaxed structure and ground state", "method": {"name": "rVV10", "program": "VASP 6.6.1", "in_general": "The crystal is relaxed with density functional theory in VASP, a plane-wave PAW code, using rVV10, a nonlocal van der Waals functional, with spin. DFT starts from a learned potential's guess (PET-MAD or PET-OMat) where that lies near the starting structure, and from the starting structure too where the guess goes far. A few collinear magnetic orders are tried wherever a moment survives, and the relaxation keeps the starting symmetry unless such an order lowers it. All this is at 0 K, for perfectly ordered crystals, without zero-point energy, spin–orbit coupling or a Hubbard U. VASP gives the energies, forces and stresses, and our own optimiser moves the atoms and the cell, with the stress corrected for the finite cutoff."}, "values": {"volume_Å3_per_atom": 13.56, "density_g_per_cm3": 4.93, "formation_energy_eV_per_atom": -0.48, "band_gap_eV": 0.45, "least_direct_gap_eV": 0.48, "magnetic_order": "none"}, "structure": {"cell": {"a": 5.605, "b": 5.606, "c": 5.671, "beta": 114.04}, "sites": [["Co", "4e", 0.2279, 0.0017, 0.2125], ["P", "4e", 0.1612, 0.1277, 0.819], ["P", "4e", 0.3424, 0.626, 0.1335]], "relaxed_in": "rVV10", "starting_structure": "a measured one from the Crystallography Open Database", "before_relaxation": {"space_group": "P2_1/c", "cell": {"a": 5.551, "b": 5.549, "c": 5.614, "beta": 114.71}, "sites": [["Co", "4e", 0.2292, 0.0012, 0.2141], ["P", "4e", 0.1617, 0.1279, 0.818], ["P", "4e", 0.341, 0.6267, 0.1352]]}}, "measured": ["Measured at an unlisted temperature: a = 5.551 Å, b = 5.549 Å, c = 5.614 Å and β = 114.71° (Jeitschko et al., Journal of Solid State Chemistry 52, 320, 1984; COD 1536136). The relaxed volume is 3.6% larger. In the measured cell, the relaxed fractional coordinates put every atom within 0.02 Å of its measured place."], "notes_on_the_results": {"notes": ["Relaxed CoP₂: space group P2_1/c, 12 atoms in the primitive cell, 13.56 Å³ per atom, 4.93 g/cm³", "Neighbours: Co has 6 P at 2.22 to 2.32 Å and 1 Co at 2.71 Å [CoP₆ octahedron, angles 80 to 105°]. P1 has 3 Co (1 at 2.22 and 2 at 2.24 Å) and 1 P at 2.24 Å. P2 has 1 P at 2.24 Å and 3 Co (1 at 2.30, 1 at 2.31 and 1 at 2.32 Å).", "Formation energy: −0.480 eV per atom, from ferromagnetic hcp Co (space group P6_3/mmc) and black P (space group Cmce; measured enthalpies start from red P or else from white P, which lies higher).", "Magnetism: no moments survive from a start with parallel spins.", "Band gap (rVV10): 0.45 eV, indirect, from the zone-boundary point k = (0.5, 0, 0) to a point near k = (0.04, 0.02, 0.2). The least direct gap is 0.48 eV, at the zone-boundary point k = (0.5, 0, 0). Here k is in the reciprocal axes of the conventional cell."]}, "run_times": {"this_calculation": ["The learned potential PET-OMat, first guess at the structure, which DFT may not use (12 atoms): 7 s on 4 vCPUs (Intel Xeon).", "VASP, rVV10 single point, 2 runs (12 atoms): 71 s (36 k-points, spin-polarised, light settings) and 97 s (128 k-points) on 16 vCPUs.", "The learned potential PET-OMat, finite-difference Hessian to precondition DFT's relaxation, 2 runs (12 atoms): 9 to 12 s each on 4 vCPUs (Intel Xeon).", "VASP, rVV10 relaxation, 2 runs (12 atoms, 3 steps): 3.8 min (60 k-points) and 5.1 min (128 k-points) on 16 vCPUs.", "VASP, rVV10 single point with band energies (12 atoms, 128 k-points, bands at 281 k-points): 6.7 min on 16 vCPUs (Intel Xeon).", "Together these used 4.9 vCPU-hours."]}}